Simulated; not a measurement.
{"formula": "TbScO3", "space_group": "Pnma", "property": "phonon spectrum", "method": {"name": "harmonic phonons by finite displacements in r²SCAN", "program": "Our DFT code for the forces and phonopy 4.13 for the interpolation, with our own scripts for the force constants and sums", "known_error": "In our tests of r²SCAN on insulators without moments, the highest optical frequency at Γ, without any longitudinal shift, was typically 1.3% from the measured one (91 crystals) and the entropy at 298 K 1.2% (62), with nine in ten within about 6 and 4%, but one soft polar mode was 30% too low."}, "notes": ["The force constants are from frozen waves at 8 distinct wavevectors, on a superlattice that is at least 10 Å across.", "The LO–TO splitting is from Born charges and ε∞ found by perturbation theory in our DFT code with r²SCAN.", "The optical frequencies at Γ are without the shift of the longitudinal modes.", "The sums over the modes are given whether or not the crystal survives to each temperature, and leave out anharmonicity and thermal expansion.", "The sums also lack the part of the 4f electrons that are held in the core.", "An instability between the calculated wavevectors could be missed, as could a weak one to a uniform strain.", "The Debye temperature is that of a Debye spectrum with the same mean frequency, and can lie far from the usual one, which rests on the sound waves.", "The dispersion's lines are in the reciprocal axes of the conventional cell, and run from Γ up to the wave that doubles the primitive cell. A point with * is interpolated, which is least sure for the lowest branches, and can make a real mode imaginary. At ζ = 0 the longitudinal modes have their shift for that direction.", "Wavevectors q are in the reciprocal axes of the conventional cell.", "Our tests of these vibrations against measurement had no crystal with a partly filled 4f shell in the core.", "The remaining notes are on the crystal's structure and ground state.", "Tb is calculated as trivalent, with its 4f electrons held in the core, so their moment and levels are left out. Its PAW file is pslibrary's, regenerated with an added f projector that was set by agreement with VASP.", "Tb's filled 4f level can really lie above the anions' bands, and narrow the gap greatly.", "The gap in r²SCAN is usually too narrow, unless a real 4f level lies inside it."], "caution": "The crystal's structure or ground state is in some doubt; see the notes after the results.", "values": {"has_imaginary_modes": false, "highest_frequency_cm-1": 693, "optical_frequencies_at_gamma_cm-1": [82, 99, 106, 113, 113, 115, 117, 123, 127, 157, 160, 171, 192, 199, 221, 225, 242, 250, 251, 286, 289, 290, 296, 302, 310, 325, 337, 340, 345, 347, 354, 371, 380, 382, 385, 387, 434, 435, 438, 440, 452, 461, 470, 471, 472, 477, 492, 500, 502, 507, 509, 542, 543, 562, 609, 664, 669], "highest_longitudinal_frequency_at_gamma_cm-1": 693, "frequencies_at_zone_boundary_cm-1": {"q = (1/2, 0, 1/2)": [44, 44, 81, 81, 101, 101, 104, 104, 110, 110, 164, 164, 173, 173, 213, 213, 222, 222, 226, 226, 244, 244, 257, 257, 259, 259, 313, 313, 331, 331, 343, 343, 357, 357, 395, 395, 401, 401, 415, 415, 424, 424, 432, 432, 455, 455, 472, 472, 498, 498, 498, 498, 531, 531, 584, 584, 646, 646, 647, 647], "q = (1/2, 1/2, 0)": [66, 66, 66, 66, 100, 100, 100, 100, 127, 127, 127, 127, 195, 195, 195, 195, 243, 243, 243, 243, 267, 267, 267, 267, 298, 298, 298, 298, 341, 341, 341, 341, 357, 357, 357, 357, 410, 410, 410, 410, 433, 433, 433, 433, 473, 473, 473, 473, 503, 503, 503, 503, 536, 536, 536, 536, 666, 666, 666, 666], "q = (0, 0, 1/2)": [68, 68, 82, 82, 92, 92, 93, 93, 115, 115, 144, 144, 158, 158, 197, 197, 220, 220, 235, 235, 256, 256, 281, 281, 292, 292, 309, 309, 331, 331, 343, 343, 365, 365, 376, 376, 379, 379, 418, 418, 423, 423, 442, 442, 455, 455, 475, 475, 487, 487, 492, 492, 545, 545, 569, 569, 656, 656, 668, 668], "q = (0, 1/2, 0)": [69, 69, 74, 74, 80, 80, 108, 108, 126, 126, 138, 138, 153, 153, 188, 188, 219, 219, 235, 235, 262, 262, 272, 272, 301, 301, 309, 309, 330, 330, 338, 338, 367, 367, 368, 368, 398, 398, 408, 408, 444, 444, 451, 451, 470, 470, 482, 482, 502, 502, 511, 511, 523, 523, 537, 537, 634, 634, 668, 668], "q = (1/2, 0, 0)": [74, 74, 80, 80, 94, 94, 106, 106, 119, 119, 135, 135, 155, 155, 218, 218, 222, 222, 245, 245, 253, 253, 278, 278, 297, 297, 306, 306, 324, 324, 342, 342, 367, 367, 376, 376, 384, 384, 412, 412, 435, 435, 439, 439, 471, 471, 473, 473, 496, 496, 512, 512, 538, 538, 542, 542, 650, 650, 677, 677], "q = (0, 1/2, 1/2)": [78, 78, 85, 85, 93, 93, 100, 100, 108, 108, 121, 121, 176, 176, 190, 190, 229, 229, 256, 256, 260, 260, 271, 271, 293, 293, 302, 302, 331, 331, 349, 349, 358, 358, 362, 362, 401, 401, 403, 403, 432, 432, 441, 441, 456, 456, 478, 478, 485, 485, 493, 493, 541, 541, 569, 569, 658, 658, 668, 668], "q = (1/2, 1/2, 1/2)": [87, 87, 87, 87, 92, 92, 92, 92, 127, 127, 127, 127, 206, 206, 206, 206, 222, 222, 222, 222, 243, 243, 243, 243, 302, 302, 302, 302, 331, 331, 331, 331, 383, 383, 383, 383, 410, 410, 410, 410, 418, 418, 418, 418, 468, 468, 468, 468, 495, 495, 495, 495, 555, 555, 555, 555, 651, 651, 651, 651]}, "dispersion_cm-1": {"(ζ, 0, 0)": {"ζ = 0": [0, 0, 0, 82, 101, 106, 113, 113, 115, 117, 123, 127, 157, 160, 171, 192, 217, 221, 225, 250, 251, 253, 286, 290, 296, 299, 302, 310, 325, 337, 340, 347, 354, 367, 380, 382, 385, 387, 413, 434, 435, 438, 452, 461, 470, 471, 472, 477, 486, 492, 502, 507, 509, 542, 543, 558, 609, 664, 669, 693], "ζ = 1/4*": [48, 55, 82, 89, 96, 97, 100, 109, 109, 123, 127, 140, 145, 160, 190, 197, 218, 225, 234, 239, 258, 268, 280, 287, 291, 294, 302, 307, 320, 345, 345, 351, 352, 370, 372, 381, 382, 392, 395, 428, 428, 437, 454, 458, 461, 471, 471, 476, 493, 502, 503, 510, 514, 533, 551, 553, 622, 666, 667, 688], "ζ = 1/2": [74, 74, 80, 80, 94, 94, 106, 106, 119, 119, 135, 135, 155, 155, 218, 218, 222, 222, 245, 245, 253, 253, 278, 278, 297, 297, 306, 306, 324, 324, 342, 342, 367, 367, 376, 376, 384, 384, 412, 412, 435, 435, 439, 439, 471, 471, 473, 473, 496, 496, 512, 512, 538, 538, 542, 542, 650, 650, 677, 677]}, "(0, ζ, 0)": {"ζ = 0": [0, 0, 0, 82, 99, 106, 113, 113, 115, 117, 127, 157, 160, 170, 171, 192, 199, 221, 225, 242, 250, 251, 289, 290, 296, 302, 310, 319, 325, 337, 340, 345, 354, 360, 371, 380, 382, 387, 434, 435, 438, 440, 452, 459, 461, 471, 471, 472, 492, 500, 502, 507, 509, 542, 543, 562, 609, 646, 664, 669], "ζ = 1/4*": [36, 41, 57, 84, 85, 103, 104, 110, 120, 123, 128, 149, 157, 165, 179, 196, 200, 224, 236, 241, 246, 253, 277, 290, 292, 307, 311, 313, 326, 337, 339, 342, 356, 362, 370, 377, 385, 393, 417, 425, 441, 443, 451, 453, 470, 471, 475, 486, 489, 501, 506, 509, 509, 540, 540, 548, 619, 643, 665, 669], "ζ = 1/2": [69, 69, 74, 74, 80, 80, 108, 108, 126, 126, 138, 138, 153, 153, 188, 188, 219, 219, 235, 235, 262, 262, 272, 272, 301, 301, 309, 309, 330, 330, 338, 338, 367, 367, 368, 368, 398, 398, 408, 408, 444, 444, 451, 451, 470, 470, 482, 482, 502, 502, 511, 511, 523, 523, 537, 537, 634, 634, 668, 668]}, "(0, 0, ζ)": {"ζ = 0": [0, 0, 0, 82, 99, 106, 113, 114, 115, 117, 123, 127, 157, 160, 192, 199, 209, 221, 225, 242, 250, 251, 286, 289, 296, 301, 310, 323, 325, 337, 344, 345, 347, 354, 371, 380, 385, 387, 416, 435, 438, 440, 452, 461, 470, 471, 472, 477, 492, 500, 502, 507, 509, 522, 543, 562, 609, 664, 669, 686], "ζ = 1/4*": [50, 50, 83, 92, 93, 96, 101, 103, 109, 111, 121, 134, 155, 176, 194, 200, 207, 214, 228, 232, 251, 269, 283, 288, 295, 296, 299, 311, 339, 342, 349, 350, 352, 363, 365, 378, 379, 390, 402, 416, 431, 442, 443, 453, 460, 466, 470, 484, 484, 488, 497, 497, 534, 538, 545, 574, 628, 663, 668, 681], "ζ = 1/2": [68, 68, 82, 82, 92, 92, 93, 93, 115, 115, 144, 144, 158, 158, 197, 197, 220, 220, 235, 235, 256, 256, 281, 281, 292, 292, 309, 309, 331, 331, 343, 343, 365, 365, 376, 376, 379, 379, 418, 418, 423, 423, 442, 442, 455, 455, 475, 475, 487, 487, 492, 492, 545, 545, 569, 569, 656, 656, 668, 668]}}, "density_of_states": {"bin_width_cm-1": 40, "percent_of_modes": [0, 4, 11, 5, 5, 7, 7, 7, 8, 8, 8, 8, 7, 5, 1, 1, 6, 0]}, "mean_frequency_cm-1": 333, "mean_frequency_by_element_cm-1": {"Tb": 130, "Sc": 305, "O": 409}, "debye_temperature_of_the_mean_frequency_K": 638, "widest_gap_cm-1": 25, "branch_groups": [{"branches": 56, "range_cm-1": [0, 584], "kinetic_energy_percent": {"O": 58, "Tb": 21, "Sc": 21}}, {"branches": 4, "range_cm-1": [609, 693], "kinetic_energy_percent": {"O": 92}}], "zero_point_energy_meV_per_atom": 61.9, "vibrational_free_energy_meV_per_atom": {"50 K": 62, "100 K": 60, "200 K": 50, "298 K": 33, "600 K": -56, "1000 K": -231}, "vibrational_entropy_J_per_K_mol_atoms": {"50 K": 1.5, "100 K": 5.1, "200 K": 13.2, "298 K": 20.3, "600 K": 35.6, "1000 K": 47.9}, "isochoric_heat_capacity_J_per_K_mol_atoms": {"50 K": 3.1, "100 K": 7.9, "200 K": 15.7, "298 K": 19.7, "600 K": 23.4, "1000 K": 24.4}, "isochoric_specific_heat_at_298_K_J_per_g_K": 0.391, "mean_on_site_force_constant_N_per_m": {"Tb": 224, "Sc": 279, "O": 177}, "rms_displacement_along_one_axis_at_298_K_Å": {"Tb": 0.071, "Sc": 0.062, "O": 0.081}, "rms_displacement_along_one_axis_at_0_K_Å": {"Tb": 0.032, "Sc": 0.039, "O": 0.056}, "rms_displacement_by_axis_at_298_K_Å": {"Tb": {"a": 0.062, "b": 0.078, "c": 0.07}, "Sc": {"a": 0.061, "b": 0.063, "c": 0.063}, "O": {"a": 0.076, "b": 0.088, "c": 0.079}}}, "structure": {"cell": {"a": 5.726, "b": 7.915, "c": 5.434}, "sites": [["Tb", "4c", 0.063, 0.25, 0.4802], ["Sc", "4a", 0, 0, 0], ["O", "4c", 0.4464, 0.25, 0.627], ["O", "8d", 0.1945, 0.5664, 0.6919]], "relaxed_in": "r²SCAN", "starting_structure": "a measured one from the Crystallography Open Database"}, "ground_state": {"method": "r²SCAN", "program": "our DFT code", "energy_above_hull_meV_per_atom": 4, "magnetic_order_without_4f_moments": "none"}, "notes_on_the_results": {"notes": ["The zone's boundary is listed only where a wave doubles the cell. The softest mode there has 74% of its kinetic energy on Tb and 19% on O, and moves the atoms mostly along b. O moves furthest.", "The remaining notes are on the crystal's structure and ground state.", "Only estimates put some other structures of this formula higher, so one may still be lower. They rest partly on a stored DFT result in VASP's r²SCAN, shifted by a fit to the scale of our DFT code's r²SCAN, and partly on a structure that a learned potential relaxed, and DFT didn't."]}, "run_times": {"this_property": ["Our DFT code, r²SCAN single point (20 atoms, 64 k-points): 21 s on 4 vCPUs (AMD EPYC).", "Our DFT code, r²SCAN single point, 80 runs: from 7 s (20 atoms, 64 k-points) to 31 s (40 atoms, 32 k-points) on 16 vCPUs, summing to 24 min.", "Our DFT code, r²SCAN DFPT permittivity and Born charges with their ground state (20 atoms, 36 k-points, 144-point k-mesh for the field's response in a reduced basis): 74 s on 16 vCPUs (AMD EPYC).", "phonopy, phonon spectrum and thermal properties from given force constants (20 atoms): 4 s on 4 vCPUs (AMD EPYC).", "phonopy, phonon density of states from given force constants (20 atoms): 2 s on 4 vCPUs (AMD EPYC).", "phonopy, phonon dispersion from given force constants (20 atoms): 2 s on 4 vCPUs (AMD EPYC).", "Together these used 6.8 vCPU-hours."]}}